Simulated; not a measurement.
{"formula": "K2Li2ThO4", "space_group": "C2/m", "property": "band gap", "method": {"name": "HSE06, without phonons or spin–orbit coupling, but for the values that name the coupling", "program": "dft", "known_error": "In our tests on crystals other than halides to which it gave 4 to 6 eV, HSE06 missed 14 measured band gaps by 0.4 eV on average, nearly always too narrow, and 28 edges of absorption by as much, either way."}, "notes": ["The change that spin–orbit coupling makes to the gap is from HSE06 made self-consistent with it.", "Coordinates of k are in the reciprocal axes of the conventional cell."], "caution": "The crystal's structure or ground state is in some doubt; see the notes after the results.", "structure": {"cell": {"a": 12.683, "b": 3.586, "c": 6.644, "beta": 114.43}, "sites": [["K", "4i", 0.141, 0, 0.5798], ["Li", "4i", 0.3167, 0, 0.0248], ["Th", "2a", 0, 0, 0], ["O", "4i", 0.1985, 0, 0.132], ["O", "4i", 0.4857, 0, 0.216]], "relaxed_in": "r²SCAN", "starting_structure": "a calculated one from the Alexandria database"}, "values": {"band_gap_eV": 5.09, "gap_type": "indirect", "valence_top_at": "zone-boundary point k = (0.5, 0.5, −0.5)", "conduction_bottom_at": "Γ", "least_direct_gap_eV": 5.26, "least_direct_gap_at": "Γ", "band_gap_with_spin_orbit_eV": 4.84, "least_direct_gap_with_spin_orbit_eV": 5.15}, "ground_state": {"method": "r²SCAN", "program": "dft", "energy_above_hull_meV_per_atom": 49, "band_gap_eV": 4.23, "band_gap_with_spin_orbit_eV": 4.0, "magnetic_order": "none"}, "notes_on_the_results": {"notes": ["The remaining notes are on the crystal's structure and ground state.", "Started from a learned potential's guess instead, DFT relaxes the crystal into another form, with space group C2/m and 15.94 Å³ per atom, which is 6 meV per atom lower, and which the energy above the hull doesn't count."]}, "run_times": {"this_property": ["HSE06 single point with band energies, 2 runs (9 atoms): 8 s (36 k-points, bands at 1 k-point) and 10 s (48 k-points, bands at 4 k-points) on 16 vCPUs (Intel Xeon).", "HSE06+SOC single point with band energies (9 atoms, 36 k-points, bands at 1 k-point): 25 s on 16 vCPUs (Intel Xeon).", "Together these used 11 vCPU-minutes."]}}